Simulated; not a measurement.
{"material": "VPd₂ on AlGaN₂(000-1)", "family": "contacts to nitride semiconductors", "design": {"semiconductor": "AlGaN2", "face": "(000-1)", "contact": "VPd2"}, "name": "VPd₂ on AlGaN₂(000-1)", "semiconductor": "AlGaN2", "semiconductor_face": "(000-1)", "contact": "VPd2", "contact_structure": "relaxed from COD 1523676", "contact_space_group": "Immm", "spin": "none, so any magnetic order is left out", "terminating_element": null, "segregated_element": null, "method": "Periodic cells of alternating semiconductor and contact, each with two interfaces and its own orientation of the contact, which takes the strain. The learned potential PET-MAD chose each cell's endings and arrangement. Our DFT code then relaxed all but the semiconductor's middle in r²SCAN (PAW, 480 eV). A barrier joins r²SCAN's Fermi level to the bulk's HSE06 band edges through the electrostatic potential in that middle, with spin–orbit coupling in the valence edge. It is the named face's, and the interface energy is the mean of that face's and the opposite one's. The interface energy is against the bulk semiconductor and the strained contact, whose strain energy is the learned potential's, at the chemical potentials given, which are in the middle of any range that is left free, and against the pure element for any added atoms. That with no reservoir has each cell at the potentials that favour it least, of those that the two crystals allow with the difference between the two mixed elements held as given. A relaxation has settled once its forces are under 0.12 eV/Å and the next step promises under 0.03 eV, or once they are under 0.35 eV/Å and two steps have gained under 0.03 eV.", "check_against_measurements": {"summary": "This method failed its comparison with measurements on such contacts. Against published electron barriers of 13 contacts on GaN and AlN, it was 1.16 eV off (root mean square), though studies of n-type and p-type layers differ by more than that among themselves. Within one study, the difference between two contacts was 1.00 eV off, which is worse than the 0.42 eV of predicting none. AlGaN₂, BN, most compounds and interface energies are unchecked. That comparison came before the search was made to favour stoichiometric faces, and a rerun of most of its cases was still worse than predicting none. The calculated gaps of GaN and AlN are 3.15 and 5.61 eV, against a measured 3.43 (Liu et al., MRS Proceedings) and 6.02 (Physical Review B 82, 075208, 2010). So these values are this method's, and aren't known to be a real contact's.", "properties": {}}, "notes": ["across this face the ordered alloy is a stack of pure planes, and each face is tried with only three of its four endings, so which parent compound's layer the contact meets, and a surplus of up to a plane, needn't be a preference", "on this polar face the barrier is rough, as the potential's slope in the semiconductor's middle is followed in a straight line to the face", "every interface is clean and at 0 K; the search lets the outer 3 to 4 Å of each crystal mix, which for a reactive metal can take up most or all of the contact, as that may be only 11 Å thick", "the search is short and can miss the lowest arrangement, and the barriers have no image lowering or band bending", "the k-mesh is shifted to leave out the zone's centre, so states at a band's very edge aren't sampled; a negative barrier means that the Fermi level lies in the band, and its size is rough", "VASP supplied the band edges' small steps from the k-mesh to the true extrema, and the spin–orbit shift", "the two mixed elements' chemical potentials differ as the energies of formation of AlN and GaN do, or as nearly as the contact allows", "in choosing the cells, any more or less N than a stoichiometric face has was priced at whichever end of the semiconductor's range of chemical potentials favours it least", "AlGaN₂ is an ordered crystal, which stands for the alloy with equal parts", "the search could add or remove outer atoms, so the element that meets the contact needn't be the one that usually ends this face"], "caution": "Some of these results are doubtful; see the notes after them.", "electron_barrier_eV": 2.35, "hole_barrier_eV": 1.83, "hse06_band_gap_eV": 4.18, "interface_energy_J_per_m2": 1.32, "interface_energy_with_no_reservoir_J_per_m2": 1.84, "values_are": "means over the cells", "cells_without_a_result": 0, "barrier_standard_error_eV": 0.25, "barrier_standard_error_is": "from these cells' scatter", "chemical_potentials_against_the_elements_eV": {"Al": -2.6, "Ga": -0.65, "N": -0.65, "V": -0.42, "Pd": -0.21}, "cells": [{"contact_face": "(011)", "contact_strains_percent": [4.6, -0.4], "area_angstrom2": 51.4, "formula": "Al23Ga26N54Pd32V19", "electron_barrier_eV": 1.77, "hole_barrier_eV": 2.41, "interface_energy_J_per_m2": 1.06, "rough_electron_barrier_at_the_opposite_face_eV": 1.03, "k_mesh": [4, 4, 1], "largest_force_eV_per_angstrom": 0.107, "relaxation_settled": true, "thickest_mixed_layer_angstrom": 2.3, "contact_atoms": 51, "contact_atoms_over_3.6_angstrom_from_the_semiconductors": 31, "structure_from_the_learned_potential": {"lattice_angstrom": [[-6.291, 0.0, 0.0], [-1.573, -8.172, 0.0], [0.554, -0.226, 36.526]], "species": ["Pd", "Pd", "Pd", "Pd", "Pd", "Pd", "Pd", "Pd", "V", "V", "V", "V", "N", "N", "N", "Ga", "N", "N", "N", "V", "Ga", "Ga", "N", "Ga", "N", "N", "Ga", "N", "N", "N", "Ga", "Ga", "Al", "Al", "Al", "Al", "Al", "Al", "N", "N", "N", "N", "N", "N", "Ga", "Ga", "Ga", "Ga", "Ga", "Ga", "N", "N", "N", "N", "N", "N", "Al", "Al", "Al", "Al", "Al", "Al", "N", "N", "N", "N", "N", "N", "Ga", "Ga", "Ga", "Ga", "Ga", "Ga", "N", "N", "N", "N", "N", "N", "Al", "Al", "Al", "Al", "Al", "Al", "N", "N", "N", "N", "N", "N", "Ga", "Ga", "Ga", "Ga", "Ga", "Ga", "N", "N", "N", "N", "N", "N", "Al", "Al", "Al", "Al", "V", "Al", "N", "N", "N", "N", "N", "N", "Ga", "V", "Pd", "Pd", "Pd", "Pd", "Pd", "Pd", "Pd", "Pd", "V", "V", "V", "V", "Pd", "Pd", "Pd", "Pd", "Pd", "Pd", "Pd", "Pd", "V", "V", "V", "V", "Pd", "Pd", "Pd", "Pd", "Pd", "Pd", "Pd", "Pd", "V", "V", "V", "V"], "cartesian_positions_angstrom": [[-6.733, -3.467, -13.436], [-2.392, -5.552, -13.411], [-4.796, -1.451, -13.414], [-4.406, -7.556, -13.445], [-2.932, -3.067, -12.607], [-4.857, -5.046, -12.566], [-1.018, -1.008, -12.499], [-6.868, -7.193, -12.451], [-3.127, -0.02, -10.805], [-3.122, -5.378, -10.661], [-4.672, -2.773, -10.717], [-1.631, -2.664, -10.494], [-6.234, -1.897, -9.891], [-6.267, -7.349, -9.889], [-3.22, -7.208, -9.961], [-6.338, -5.475, -10.671], [-4.661, -4.507, -9.893], [-1.577, -4.524, -9.914], [-3.211, -1.771, -9.912], [-0.062, -0.058, -10.36], [-4.709, -4.533, -7.919], [-3.158, -1.802, -7.921], [-6.284, -5.448, -7.3], [-1.571, -4.548, -7.925], [-0.007, 0.001, -7.308], [-1.58, -2.726, -7.295], [-3.163, -7.256, -7.94], [-4.708, -2.725, -7.262], [-3.142, -5.453, -7.287], [-3.135, 0.001, -7.273], [-6.271, -7.272, -7.921], [-6.276, -1.837, -7.898], [-6.288, -5.448, -5.376], [-4.714, -2.725, -5.357], [-3.14, 0.0, -5.363], [-3.142, -5.45, -5.37], [-1.574, -2.724, -5.371], [-0.002, 0.001, -5.377], [-1.57, -4.541, -4.831], [-6.292, -1.815, -4.831], [-6.292, -7.265, -4.833], [-4.717, -4.544, -4.827], [-3.143, -1.816, -4.822], [-3.143, -7.264, -4.824], [-1.573, -4.54, -2.846], [-6.291, -1.816, -2.846], [-6.291, -7.264, -2.846], [-4.718, -4.54, -2.846], [-3.145, -1.816, -2.846], [-3.145, -7.264, -2.846], [-6.291, -5.448, -2.178], [-4.718, -2.724, -2.178], [-3.145, 0.0, -2.178], [-3.145, -5.448, -2.178], [-1.573, -2.724, -2.178], [0.0, 0.0, -2.178], [-6.291, -5.448, -0.286], [-4.718, -2.724, -0.286], [-3.145, 0.0, -0.286], [-3.145, -5.448, -0.286], [-1.573, -2.724, -0.286], [0.0, 0.0, -0.286], [-1.573, -4.54, 0.286], [-6.291, -1.816, 0.286], [-6.291, -7.264, 0.286], [-4.718, -4.54, 0.286], [-3.145, -1.816, 0.286], [-3.145, -7.264, 0.286], [-1.573, -4.54, 2.252], [-6.291, -1.816, 2.252], [-6.291, -7.264, 2.252], [-4.718, -4.54, 2.252], [-3.145, -1.816, 2.252], [-3.145, -7.264, 2.252], [-6.291, -5.448, 2.919], [-4.718, -2.724, 2.919], [-3.145, 0.0, 2.919], [-3.145, -5.448, 2.919], [-1.573, -2.724, 2.919], [0.0, 0.0, 2.919], [-6.289, -5.448, 4.807], [-4.714, -2.723, 4.809], [-3.144, -0.0, 4.807], [-3.144, -5.448, 4.804], [-1.572, -2.72, 4.808], [-0.002, -0.0, 4.809], [-1.573, -4.534, 5.39], [-6.291, -1.821, 5.399], [-6.292, -7.267, 5.384], [-4.715, -4.539, 5.382], [-3.142, -1.816, 5.409], [-3.149, -7.263, 5.387], [-4.704, -4.536, 7.328], [-6.296, -7.277, 7.334], [-1.577, -4.55, 7.333], [-3.159, -7.266, 7.342], [-6.271, -1.812, 7.351], [-3.156, -1.794, 7.37], [-6.285, -5.448, 7.973], [-1.585, -8.175, 7.999], [-3.14, -5.444, 8.01], [-1.568, -2.722, 8.063], [-4.713, -2.732, 8.023], [-4.729, -8.158, 8.039], [-6.317, -5.457, 9.823], [-0.073, -0.02, 9.887], [-3.102, -5.483, 9.9], [-4.693, -2.709, 9.914], [-1.56, -2.708, 9.983], [-4.696, -8.147, 9.958], [-1.551, -4.482, 10.398], [-3.084, -1.832, 10.397], [-6.312, -1.859, 10.418], [-6.35, -7.267, 10.418], [-4.709, -4.576, 10.428], [-3.147, -7.242, 10.476], [-6.838, -7.059, 12.262], [-4.872, -4.743, 12.247], [-3.086, -6.701, 12.776], [-1.026, -4.623, 12.756], [-5.408, -2.495, 12.909], [-3.412, -0.611, 13.011], [-3.452, -4.183, 14.078], [-1.567, -2.189, 14.142], [-5.464, -6.276, 14.154], [-5.981, -0.161, 14.206], [-3.636, -7.952, 15.148], [-4.076, -1.891, 15.199], [-6.045, -3.879, 15.139], [-1.687, -5.881, 15.102], [-6.448, -1.587, 16.415], [-2.121, -3.606, 16.388], [-4.066, -5.633, 16.353], [-6.042, -7.709, 16.384], [-4.632, -3.212, 17.405], [-6.592, -5.249, 17.37], [-2.266, -7.276, 17.368], [-2.66, -1.153, 17.39], [-4.67, -6.993, 18.546], [-5.083, -0.884, 18.566], [-0.766, -2.948, 18.586], [-2.71, -4.963, 18.564], [-1.221, -0.541, 19.649], [-3.199, -2.589, 19.646], [-5.182, -4.651, 19.656], [-7.126, -6.683, 19.656], [-5.721, -2.198, 20.807], [-1.403, -4.248, 20.83], [-3.355, -6.288, 20.812], [-3.75, -0.164, 20.803], [-5.795, -5.96, 21.842], [-1.458, -7.998, 21.839], [-1.896, -1.858, 21.799], [-3.876, -3.899, 21.765]]}, "structure_relaxed_in_r2scan": {"lattice_angstrom": [[-6.291, 0.0, 0.0], [-1.573, -8.172, 0.0], [0.496, -0.188, 36.572]], "species": ["Pd", "Pd", "Pd", "Pd", "Pd", "Pd", "Pd", "Pd", "V", "V", "V", "V", "N", "N", "N", "Ga", "N", "N", "N", "V", "Ga", "Ga", "N", "Ga", "N", "N", "Ga", "N", "N", "N", "Ga", "Ga", "Al", "Al", "Al", "Al", "Al", "Al", "N", "N", "N", "N", "N", "N", "Ga", "Ga", "Ga", "Ga", "Ga", "Ga", "N", "N", "N", "N", "N", "N", "Al", "Al", "Al", "Al", "Al", "Al", "N", "N", "N", "N", "N", "N", "Ga", "Ga", "Ga", "Ga", "Ga", "Ga", "N", "N", "N", "N", "N", "N", "Al", "Al", "Al", "Al", "Al", "Al", "N", "N", "N", "N", "N", "N", "Ga", "Ga", "Ga", "Ga", "Ga", "Ga", "N", "N", "N", "N", "N", "N", "Al", "Al", "Al", "Al", "V", "Al", "N", "N", "N", "N", "N", "N", "Ga", "V", "Pd", "Pd", "Pd", "Pd", "Pd", "Pd", "Pd", "Pd", "V", "V", "V", "V", "Pd", "Pd", "Pd", "Pd", "Pd", "Pd", "Pd", "Pd", "V", "V", "V", "V", "Pd", "Pd", "Pd", "Pd", "Pd", "Pd", "Pd", "Pd", "V", "V", "V", "V"], "cartesian_positions_angstrom": [[-6.602, -3.51, -13.483], [-2.284, -5.634, -13.396], [-4.688, -1.5, -13.524], [-4.293, -7.709, -13.414], [-2.821, -3.126, -12.719], [-4.795, -5.193, -12.705], [-0.833, -1.054, -12.467], [-6.726, -7.252, -12.429], [-3.04, 0.094, -10.77], [-3.155, -5.036, -10.729], [-4.469, -2.846, -10.793], [-1.659, -2.669, -10.564], [-6.251, -1.884, -9.864], [-6.231, -7.383, -9.928], [-3.144, -7.22, -9.936], [-6.28, -5.418, -10.754], [-4.737, -4.502, -9.821], [-1.5, -4.509, -9.928], [-3.156, -1.679, -9.944], [-0.04, -0.1, -10.364], [-4.723, -4.534, -7.908], [-3.153, -1.799, -7.944], [-6.296, -5.457, -7.28], [-1.564, -4.546, -7.954], [-0.004, 0.005, -7.29], [-1.586, -2.73, -7.282], [-3.157, -7.247, -7.956], [-4.705, -2.717, -7.257], [-3.138, -5.444, -7.279], [-3.139, 0.004, -7.274], [-6.277, -7.269, -7.95], [-6.282, -1.837, -7.915], [-6.295, -5.453, -5.38], [-4.714, -2.722, -5.368], [-3.141, 0.002, -5.377], [-3.14, -5.447, -5.381], [-1.576, -2.722, -5.38], [-0.003, 0.005, -5.385], [-1.57, -4.536, -4.811], [-6.291, -1.812, -4.814], [-6.29, -7.267, -4.811], [-4.719, -4.543, -4.814], [-3.145, -1.812, -4.807], [-3.145, -7.26, -4.81], [-1.573, -4.54, -2.846], [-6.291, -1.816, -2.846], [-6.291, -7.264, -2.846], [-4.718, -4.54, -2.846], [-3.145, -1.816, -2.846], [-3.145, -7.264, -2.846], [-6.291, -5.448, -2.178], [-4.718, -2.724, -2.178], [-3.145, 0.0, -2.178], [-3.145, -5.448, -2.178], [-1.573, -2.724, -2.178], [0.0, 0.0, -2.178], [-6.291, -5.448, -0.286], [-4.718, -2.724, -0.286], [-3.145, 0.0, -0.286], [-3.145, -5.448, -0.286], [-1.573, -2.724, -0.286], [0.0, 0.0, -0.286], [-1.573, -4.54, 0.286], [-6.291, -1.816, 0.286], [-6.291, -7.264, 0.286], [-4.718, -4.54, 0.286], [-3.145, -1.816, 0.286], [-3.145, -7.264, 0.286], [-1.573, -4.54, 2.252], [-6.291, -1.816, 2.252], [-6.291, -7.264, 2.252], [-4.718, -4.54, 2.252], [-3.145, -1.816, 2.252], [-3.145, -7.264, 2.252], [-6.291, -5.448, 2.919], [-4.718, -2.724, 2.919], [-3.145, 0.0, 2.919], [-3.145, -5.448, 2.919], [-1.573, -2.724, 2.919], [0.0, 0.0, 2.919], [-6.29, -5.448, 4.815], [-4.716, -2.722, 4.817], [-3.146, 0.0, 4.816], [-3.144, -5.448, 4.814], [-1.573, -2.72, 4.814], [-0.003, 0.0, 4.818], [-1.572, -4.533, 5.384], [-6.291, -1.819, 5.391], [-6.292, -7.264, 5.379], [-4.716, -4.537, 5.376], [-3.142, -1.815, 5.398], [-3.149, -7.262, 5.381], [-4.707, -4.538, 7.336], [-6.296, -7.274, 7.345], [-1.572, -4.542, 7.345], [-3.158, -7.264, 7.35], [-6.279, -1.817, 7.359], [-3.151, -1.8, 7.375], [-6.283, -5.448, 7.978], [-1.585, -8.175, 7.985], [-3.139, -5.442, 7.996], [-1.57, -2.723, 8.04], [-4.713, -2.734, 8.014], [-4.728, -8.16, 8.022], [-6.313, -5.462, 9.854], [-0.07, -0.006, 9.889], [-3.107, -5.484, 9.899], [-4.698, -2.718, 9.92], [-1.564, -2.706, 10.006], [-4.701, -8.139, 9.954], [-1.556, -4.479, 10.355], [-3.087, -1.828, 10.353], [-6.32, -1.853, 10.355], [-6.348, -7.274, 10.406], [-4.705, -4.573, 10.43], [-3.149, -7.24, 10.444], [-6.763, -7.102, 12.301], [-4.792, -4.715, 12.27], [-3.005, -6.758, 12.757], [-0.973, -4.637, 12.729], [-5.367, -2.536, 12.984], [-3.37, -0.653, 13.073], [-3.36, -4.218, 14.072], [-1.526, -2.246, 14.172], [-5.372, -6.276, 14.127], [-5.943, -0.201, 14.237], [-3.584, -7.987, 15.165], [-4.046, -1.934, 15.261], [-6.018, -3.936, 15.187], [-1.583, -5.874, 15.099], [-6.419, -1.623, 16.451], [-2.109, -3.637, 16.439], [-4.026, -5.642, 16.343], [-5.974, -7.706, 16.377], [-4.614, -3.239, 17.494], [-6.542, -5.275, 17.395], [-2.208, -7.301, 17.331], [-2.635, -1.178, 17.433], [-4.561, -6.952, 18.551], [-5.023, -0.871, 18.545], [-0.771, -3.017, 18.623], [-2.705, -5.034, 18.62], [-1.153, -0.549, 19.626], [-3.136, -2.619, 19.693], [-5.18, -4.713, 19.728], [-7.118, -6.709, 19.661], [-5.659, -2.236, 20.758], [-1.377, -4.281, 20.898], [-3.327, -6.323, 20.904], [-3.67, -0.18, 20.765], [-5.886, -6.113, 21.888], [-1.38, -8.038, 21.896], [-1.75, -1.796, 21.818], [-3.862, -3.918, 21.787]]}}, {"contact_face": "(001)", "contact_strains_percent": [0.2, -2.7], "area_angstrom2": 60.0, "formula": "Al27Ga29N63Pd36V24", "electron_barrier_eV": 2.57, "hole_barrier_eV": 1.62, "interface_energy_J_per_m2": 1.22, "rough_electron_barrier_at_the_opposite_face_eV": 1.16, "k_mesh": [6, 2, 1], "largest_force_eV_per_angstrom": 0.101, "relaxation_settled": true, "thickest_mixed_layer_angstrom": 0.9, "contact_atoms": 60, "contact_atoms_over_3.6_angstrom_from_the_semiconductors": 35, "structure_from_the_learned_potential": {"lattice_angstrom": [[4.718, 2.724, 0.0], [-7.864, 8.172, 0.0], [3.931, -1.8, 36.098]], "species": ["Pd", "Pd", "Pd", "Pd", "Pd", "Pd", "Pd", "Pd", "Pd", "Pd", "Pd", "Pd", "V", "V", "V", "V", "V", "V", "N", "N", "N", "N", "N", "V", "N", "N", "Ga", "Ga", "Ga", "N", "Ga", "Ga", "N", "N", "N", "N", "Ga", "N", "N", "Ga", "Al", "Al", "Al", "Al", "Al", "Al", "Al", "N", "N", "N", "N", "N", "N", "N", "Ga", "Ga", "Ga", "Ga", "Ga", "Ga", "Ga", "N", "N", "N", "N", "N", "N", "N", "Al", "Al", "Al", "Al", "Al", "Al", "Al", "N", "N", "N", "N", "N", "N", "N", "Ga", "Ga", "Ga", "Ga", "Ga", "Ga", "Ga", "N", "N", "N", "N", "N", "N", "N", "Al", "Al", "Al", "Al", "Al", "Al", "Al", "N", "N", "N", "N", "N", "N", "N", "Ga", "Ga", "Ga", "Ga", "Ga", "Ga", "Ga", "N", "N", "N", "N", "N", "N", "N", "Al", "Al", "Al", "Al", "Al", "Al", "N", "N", "N", "N", "N", "N", "N", "V", "V", "V", "V", "Ga", "V", "Pd", "Pd", "Pd", "Pd", "Pd", "Pd", "Pd", "Pd", "Pd", "Pd", "Pd", "Pd", "V", "V", "V", "V", "V", "V", "Pd", "Pd", "Pd", "Pd", "Pd", "Pd", "Pd", "Pd", "Pd", "Pd", "Pd", "Pd", "V", "V", "V", "V", "V", "V"], "cartesian_positions_angstrom": [[0.294, 5.892, -14.146], [-2.088, 4.532, -14.149], [2.056, 2.787, -14.163], [-0.339, 1.43, -14.168], [-1.6, 9.12, -13.899], [-3.96, 7.762, -13.908], [-0.011, 3.65, -12.675], [-1.706, 6.74, -12.566], [2.347, 5.013, -12.544], [-4.056, 5.289, -12.398], [-6.219, 8.785, -12.583], [-3.852, 10.21, -12.369], [-1.58, 9.113, -11.139], [-1.793, 4.007, -10.708], [0.192, 5.609, -10.846], [-0.253, 1.733, -10.814], [1.838, 3.18, -10.785], [-3.0, 6.734, -10.497], [0.038, 3.65, -9.999], [-3.004, 8.628, -10.014], [1.495, 1.344, -9.878], [-4.872, 6.712, -9.976], [-1.515, 5.89, -9.868], [-4.937, 8.629, -10.527], [-3.298, 3.606, -9.756], [3.204, 3.736, -9.743], [-1.552, 6.29, -7.923], [-4.749, 6.377, -7.979], [1.552, 0.968, -7.925], [-4.723, 8.2, -7.329], [-3.165, 3.628, -7.833], [3.151, 3.636, -7.828], [-1.555, 8.136, -7.333], [-3.182, 5.471, -7.287], [0.029, -0.044, -7.324], [1.553, 2.752, -7.241], [-3.112, 9.04, -8.009], [-0.003, 5.413, -7.235], [-1.555, 2.744, -7.253], [0.006, 3.637, -7.974], [-4.716, 8.179, -5.397], [-3.159, 5.461, -5.374], [-1.569, 8.165, -5.398], [-1.564, 2.732, -5.353], [-0.006, 5.436, -5.348], [0.014, -0.02, -5.387], [1.565, 2.727, -5.349], [-6.29, 9.074, -4.831], [-4.73, 6.364, -4.833], [-3.141, 9.068, -4.836], [-3.149, 3.638, -4.822], [-1.58, 6.357, -4.824], [3.157, 3.625, -4.832], [-0.0, 3.629, -4.792], [-6.291, 9.08, -2.846], [-4.718, 6.356, -2.846], [-3.145, 9.08, -2.846], [-3.145, 3.632, -2.846], [-1.573, 6.356, -2.846], [3.145, 3.632, -2.846], [0.0, 3.632, -2.846], [-4.718, 8.172, -2.178], [-3.145, 5.448, -2.178], [-1.573, 8.172, -2.178], [-1.573, 2.724, -2.178], [0.0, 5.448, -2.178], [0.0, 0.0, -2.178], [1.573, 2.724, -2.178], [-4.718, 8.172, -0.286], [-3.145, 5.448, -0.286], [-1.573, 8.172, -0.286], [-1.573, 2.724, -0.286], [0.0, 5.448, -0.286], [0.0, 0.0, -0.286], [1.573, 2.724, -0.286], [-6.291, 9.08, 0.286], [-4.718, 6.356, 0.286], [-3.145, 9.08, 0.286], [-3.145, 3.632, 0.286], [-1.573, 6.356, 0.286], [3.145, 3.632, 0.286], [0.0, 3.632, 0.286], [-6.291, 9.08, 2.252], [-4.718, 6.356, 2.252], [-3.145, 9.08, 2.252], [-3.145, 3.632, 2.252], [-1.573, 6.356, 2.252], [3.145, 3.632, 2.252], [0.0, 3.632, 2.252], [-4.718, 8.172, 2.919], [-3.145, 5.448, 2.919], [-1.573, 8.172, 2.919], [-1.573, 2.724, 2.919], [0.0, 5.448, 2.919], [0.0, 0.0, 2.919], [1.573, 2.724, 2.919], [-4.715, 8.181, 4.81], [-3.147, 5.45, 4.807], [-1.579, 8.174, 4.809], [-1.574, 2.718, 4.808], [-0.002, 5.446, 4.803], [0.007, 0.002, 4.836], [1.581, 2.72, 4.806], [-6.27, 9.092, 5.396], [-4.718, 6.354, 5.392], [-3.143, 9.063, 5.382], [-3.152, 3.632, 5.388], [-1.573, 6.352, 5.399], [3.13, 3.64, 5.375], [0.0, 3.633, 5.393], [-3.156, 3.617, 7.327], [-4.721, 6.356, 7.336], [0.014, 3.638, 7.335], [-1.581, 6.367, 7.348], [3.183, 3.594, 7.341], [-3.154, 9.136, 7.356], [-6.316, 9.065, 7.386], [0.001, 0.012, 7.92], [-1.568, 2.72, 7.978], [-3.147, 5.426, 8.022], [-1.58, 8.186, 8.018], [-0.013, 5.452, 8.051], [-4.704, 8.15, 8.05], [1.57, 2.743, 8.063], [-1.549, 2.702, 9.804], [-3.09, 5.372, 9.881], [-1.614, 8.244, 9.873], [-4.631, 8.117, 9.897], [-0.03, 5.511, 9.934], [1.556, 2.802, 9.916], [-1.626, 6.43, 10.446], [-3.115, 3.556, 10.524], [-0.051, 3.66, 10.516], [-4.682, 6.269, 10.526], [-3.15, 9.123, 10.554], [-5.849, 9.314, 10.683], [2.921, 3.81, 10.763], [-4.138, 10.251, 11.537], [2.134, 4.99, 12.142], [-4.518, 5.636, 12.334], [-0.406, 3.541, 12.38], [-2.023, 6.769, 12.385], [-6.18, 8.861, 12.376], [-1.91, 9.254, 13.404], [-4.211, 7.836, 13.473], [-0.488, 1.273, 13.511], [0.028, 5.921, 13.538], [-2.406, 4.583, 13.567], [1.798, 2.768, 13.592], [-4.52, 5.569, 15.105], [2.125, 5.017, 15.089], [-2.141, 6.931, 15.147], [-0.266, 3.658, 15.141], [-3.943, 10.006, 15.208], [-6.283, 8.629, 15.207], [-1.858, 9.119, 16.563], [-0.54, 1.418, 16.52], [-2.398, 4.596, 16.399], [-4.2, 7.754, 16.566], [1.808, 2.782, 16.522], [-0.003, 5.957, 16.39], [-2.063, 6.775, 17.826], [-3.956, 10.052, 17.884], [2.043, 5.114, 17.791], [-4.43, 5.423, 17.822], [-6.312, 8.689, 17.88], [-0.323, 3.757, 17.81], [-1.817, 9.073, 19.284], [-0.582, 1.487, 19.299], [-2.37, 4.575, 19.446], [-4.176, 7.71, 19.285], [1.775, 2.848, 19.298], [-0.006, 5.939, 19.439], [-6.318, 8.677, 20.558], [-0.293, 3.701, 20.792], [-2.113, 6.842, 20.732], [-3.952, 10.038, 20.566], [2.074, 5.052, 20.76], [-4.463, 5.475, 20.765]]}, "structure_relaxed_in_r2scan": {"lattice_angstrom": [[4.718, 2.724, 0.0], [-7.864, 8.172, 0.0], [3.934, -1.801, 35.963]], "species": ["Pd", "Pd", "Pd", "Pd", "Pd", "Pd", "Pd", "Pd", "Pd", "Pd", "Pd", "Pd", "V", "V", "V", "V", "V", "V", "N", "N", "N", "N", "N", "V", "N", "N", "Ga", "Ga", "Ga", "N", "Ga", "Ga", "N", "N", "N", "N", "Ga", "N", "N", "Ga", "Al", "Al", "Al", "Al", "Al", "Al", "Al", "N", "N", "N", "N", "N", "N", "N", "Ga", "Ga", "Ga", "Ga", "Ga", "Ga", "Ga", "N", "N", "N", "N", "N", "N", "N", "Al", "Al", "Al", "Al", "Al", "Al", "Al", "N", "N", "N", "N", "N", "N", "N", "Ga", "Ga", "Ga", "Ga", "Ga", "Ga", "Ga", "N", "N", "N", "N", "N", "N", "N", "Al", "Al", "Al", "Al", "Al", "Al", "Al", "N", "N", "N", "N", "N", "N", "N", "Ga", "Ga", "Ga", "Ga", "Ga", "Ga", "Ga", "N", "N", "N", "N", "N", "N", "N", "Al", "Al", "Al", "Al", "Al", "Al", "N", "N", "N", "N", "N", "N", "N", "V", "V", "V", "V", "Ga", "V", "Pd", "Pd", "Pd", "Pd", "Pd", "Pd", "Pd", "Pd", "Pd", "Pd", "Pd", "Pd", "V", "V", "V", "V", "V", "V", "Pd", "Pd", "Pd", "Pd", "Pd", "Pd", "Pd", "Pd", "Pd", "Pd", "Pd", "Pd", "V", "V", "V", "V", "V", "V"], "cartesian_positions_angstrom": [[0.351, 5.823, -14.042], [-2.056, 4.474, -14.03], [2.06, 2.785, -14.093], [-0.351, 1.431, -14.105], [-1.588, 9.11, -13.804], [-3.946, 7.752, -13.732], [0.014, 3.599, -12.574], [-1.646, 6.705, -12.527], [2.376, 4.962, -12.429], [-4.041, 5.276, -12.341], [-6.242, 8.794, -12.532], [-3.859, 10.225, -12.322], [-1.586, 9.119, -11.145], [-1.863, 4.198, -10.796], [0.197, 5.582, -10.836], [-0.197, 1.675, -10.768], [1.869, 3.048, -10.792], [-2.973, 6.838, -10.537], [-0.012, 3.625, -10.04], [-3.019, 8.733, -9.989], [1.49, 1.253, -9.818], [-4.843, 6.667, -9.99], [-1.527, 5.974, -9.846], [-4.926, 8.598, -10.539], [-3.251, 3.607, -9.789], [3.22, 3.653, -9.76], [-1.561, 6.304, -7.918], [-4.744, 6.365, -8.002], [1.553, 0.955, -7.894], [-4.715, 8.188, -7.317], [-3.158, 3.626, -7.877], [3.148, 3.636, -7.855], [-1.559, 8.148, -7.32], [-3.182, 5.462, -7.284], [0.018, -0.035, -7.293], [1.55, 2.76, -7.244], [-3.116, 9.06, -8.006], [0.001, 5.415, -7.255], [-1.555, 2.743, -7.264], [-0.003, 3.634, -8.002], [-4.714, 8.174, -5.402], [-3.16, 5.456, -5.383], [-1.569, 8.168, -5.403], [-1.564, 2.732, -5.37], [-0.002, 5.438, -5.368], [0.009, -0.016, -5.384], [1.564, 2.734, -5.361], [-6.288, 9.08, -4.819], [-4.728, 6.362, -4.818], [-3.141, 9.07, -4.819], [-3.147, 3.635, -4.813], [-1.578, 6.355, -4.818], [3.155, 3.63, -4.815], [-0.001, 3.634, -4.788], [-6.291, 9.08, -2.846], [-4.718, 6.356, -2.846], [-3.145, 9.08, -2.846], [-3.145, 3.632, -2.846], [-1.573, 6.356, -2.846], [3.145, 3.632, -2.846], [0.0, 3.632, -2.846], [-4.718, 8.172, -2.178], [-3.145, 5.448, -2.178], [-1.573, 8.172, -2.178], [-1.573, 2.724, -2.178], [0.0, 5.448, -2.178], [0.0, 0.0, -2.178], [1.573, 2.724, -2.178], [-4.718, 8.172, -0.286], [-3.145, 5.448, -0.286], [-1.573, 8.172, -0.286], [-1.573, 2.724, -0.286], [0.0, 5.448, -0.286], [0.0, 0.0, -0.286], [1.573, 2.724, -0.286], [-6.291, 9.08, 0.286], [-4.718, 6.356, 0.286], [-3.145, 9.08, 0.286], [-3.145, 3.632, 0.286], [-1.573, 6.356, 0.286], [3.145, 3.632, 0.286], [0.0, 3.632, 0.286], [-6.291, 9.08, 2.252], [-4.718, 6.356, 2.252], [-3.145, 9.08, 2.252], [-3.145, 3.632, 2.252], [-1.573, 6.356, 2.252], [3.145, 3.632, 2.252], [0.0, 3.632, 2.252], [-4.718, 8.172, 2.919], [-3.145, 5.448, 2.919], [-1.573, 8.172, 2.919], [-1.573, 2.724, 2.919], [0.0, 5.448, 2.919], [0.0, 0.0, 2.919], [1.573, 2.724, 2.919], [-4.715, 8.18, 4.815], [-3.148, 5.451, 4.815], [-1.58, 8.174, 4.817], [-1.576, 2.719, 4.814], [-0.004, 5.446, 4.811], [0.006, 0.002, 4.848], [1.579, 2.721, 4.811], [-6.268, 9.093, 5.383], [-4.718, 6.354, 5.386], [-3.144, 9.063, 5.374], [-3.153, 3.633, 5.381], [-1.573, 6.353, 5.393], [3.129, 3.642, 5.362], [-0.001, 3.634, 5.385], [-3.161, 3.616, 7.333], [-4.722, 6.358, 7.34], [0.01, 3.636, 7.336], [-1.582, 6.368, 7.355], [3.18, 3.598, 7.342], [-3.154, 9.135, 7.363], [-6.312, 9.065, 7.384], [0.002, 0.017, 7.9], [-1.572, 2.72, 7.967], [-3.149, 5.426, 8.007], [-1.579, 8.188, 8.01], [-0.016, 5.449, 8.04], [-4.705, 8.154, 8.042], [1.57, 2.739, 8.044], [-1.562, 2.715, 9.806], [-3.089, 5.364, 9.88], [-1.61, 8.242, 9.88], [-4.631, 8.107, 9.902], [-0.028, 5.505, 9.945], [1.542, 2.787, 9.902], [-1.627, 6.428, 10.436], [-3.12, 3.553, 10.504], [-0.053, 3.653, 10.499], [-4.675, 6.267, 10.52], [-3.15, 9.144, 10.531], [-5.861, 9.306, 10.68], [2.924, 3.794, 10.724], [-4.126, 10.3, 11.481], [2.176, 4.944, 12.155], [-4.52, 5.612, 12.325], [-0.378, 3.47, 12.368], [-2.031, 6.744, 12.384], [-6.203, 8.832, 12.369], [-1.911, 9.253, 13.336], [-4.219, 7.829, 13.424], [-0.474, 1.21, 13.47], [0.03, 5.889, 13.509], [-2.402, 4.543, 13.534], [1.826, 2.715, 13.579], [-4.52, 5.561, 15.027], [2.135, 4.976, 15.023], [-2.141, 6.92, 15.067], [-0.246, 3.606, 15.055], [-3.912, 9.965, 15.183], [-6.26, 8.59, 15.161], [-1.823, 9.09, 16.551], [-0.529, 1.402, 16.502], [-2.382, 4.578, 16.312], [-4.192, 7.712, 16.549], [1.828, 2.768, 16.485], [0.017, 5.929, 16.287], [-2.026, 6.711, 17.761], [-3.944, 10.034, 17.857], [2.038, 5.119, 17.722], [-4.391, 5.348, 17.763], [-6.303, 8.675, 17.85], [-0.322, 3.761, 17.742], [-1.79, 9.026, 19.211], [-0.582, 1.493, 19.249], [-2.345, 4.534, 19.425], [-4.15, 7.661, 19.203], [1.774, 2.858, 19.258], [0.017, 5.895, 19.458], [-6.296, 8.659, 20.46], [-0.278, 3.663, 20.796], [-2.095, 6.812, 20.675], [-3.939, 10.018, 20.497], [2.103, 5.032, 20.746], [-4.436, 5.454, 20.711]]}}, {"contact_face": "(011)", "contact_strains_percent": [4.6, -0.4], "area_angstrom2": 51.4, "formula": "Al24Ga28N51Pd35V16", "electron_barrier_eV": 2.9, "hole_barrier_eV": 1.28, "interface_energy_J_per_m2": 1.3, "rough_electron_barrier_at_the_opposite_face_eV": 1.53, "k_mesh": [4, 4, 1], "largest_force_eV_per_angstrom": 0.077, "relaxation_settled": true, "thickest_mixed_layer_angstrom": 0.2, "contact_atoms": 51, "contact_atoms_over_3.6_angstrom_from_the_semiconductors": 27, "structure_from_the_learned_potential": {"lattice_angstrom": [[-6.291, 0.0, 0.0], [-1.573, -8.172, 0.0], [-0.542, 1.777, 36.591]], "species": ["Pd", "Pd", "Pd", "Pd", "V", "V", "V", "V", "Pd", "Pd", "N", "Pd", "Ga", "N", "N", "Ga", "N", "Ga", "Ga", "Ga", "Ga", "N", "N", "Ga", "N", "N", "N", "Al", "Al", "Al", "Al", "Al", "Al", "N", "N", "N", "N", "N", "N", "Ga", "Ga", "Ga", "Ga", "Ga", "Ga", "N", "N", "N", "N", "N", "N", "Al", "Al", "Al", "Al", "Al", "Al", "N", "N", "N", "N", "N", "N", "Ga", "Ga", "Ga", "Ga", "Ga", "Ga", "N", "N", "N", "N", "N", "N", "Al", "Al", "Al", "Al", "Al", "Al", "N", "N", "N", "N", "N", "N", "Ga", "Ga", "Ga", "Ga", "Ga", "Ga", "N", "N", "N", "N", "N", "N", "Al", "Al", "Al", "Al", "Al", "Al", "N", "N", "N", "N", "N", "N", "Ga", "Ga", "Ga", "Pd", "Pd", "Pd", "Pd", "Pd", "Pd", "Pd", "Pd", "V", "V", "V", "V", "Pd", "Pd", "Pd", "Pd", "Pd", "Pd", "Pd", "Pd", "V", "V", "V", "V", "Pd", "Pd", "Pd", "Pd", "Pd", "Pd", "Pd", "Pd", "V", "V", "V", "V", "Pd", "Pd", "Pd", "Pd"], "cartesian_positions_angstrom": [[-2.863, -3.169, -12.476], [-0.882, -1.12, -12.449], [-4.827, -5.205, -12.473], [-6.764, -7.249, -12.553], [-4.731, -1.536, -11.25], [-4.363, -7.531, -11.226], [-2.505, -5.518, -11.117], [-6.748, -3.463, -11.064], [-2.426, -1.69, -10.272], [-4.237, -3.876, -10.202], [-3.076, -6.996, -9.942], [-6.071, -5.994, -10.167], [-7.7, -7.88, -10.379], [-5.914, -2.219, -9.927], [-1.523, -4.456, -9.932], [-3.176, -7.24, -7.973], [-0.01, -0.023, -7.37], [-6.255, -1.875, -7.964], [-1.587, -4.53, -7.943], [-3.149, -1.812, -7.948], [-4.731, -4.559, -7.888], [-6.32, -5.436, -7.242], [-1.553, -2.725, -7.291], [-6.274, -7.244, -7.966], [-4.722, -8.153, -7.289], [-3.135, -5.453, -7.275], [-4.696, -2.726, -7.241], [-6.299, -5.448, -5.348], [-4.71, -2.724, -5.351], [-3.144, 0.002, -5.377], [-3.141, -5.45, -5.367], [-1.566, -2.721, -5.377], [-0.001, -0.008, -5.412], [-1.577, -4.535, -4.813], [-6.289, -1.812, -4.826], [-6.298, -7.273, -4.829], [-4.718, -4.546, -4.813], [-3.137, -1.813, -4.819], [-3.139, -7.271, -4.834], [-1.573, -4.54, -2.846], [-6.291, -1.816, -2.846], [-6.291, -7.264, -2.846], [-4.718, -4.54, -2.846], [-3.145, -1.816, -2.846], [-3.145, -7.264, -2.846], [-6.291, -5.448, -2.178], [-4.718, -2.724, -2.178], [-3.145, 0.0, -2.178], [-3.145, -5.448, -2.178], [-1.573, -2.724, -2.178], [0.0, 0.0, -2.178], [-6.291, -5.448, -0.286], [-4.718, -2.724, -0.286], [-3.145, 0.0, -0.286], [-3.145, -5.448, -0.286], [-1.573, -2.724, -0.286], [0.0, 0.0, -0.286], [-1.573, -4.54, 0.286], [-6.291, -1.816, 0.286], [-6.291, -7.264, 0.286], [-4.718, -4.54, 0.286], [-3.145, -1.816, 0.286], [-3.145, -7.264, 0.286], [-1.573, -4.54, 2.252], [-6.291, -1.816, 2.252], [-6.291, -7.264, 2.252], [-4.718, -4.54, 2.252], [-3.145, -1.816, 2.252], [-3.145, -7.264, 2.252], [-6.291, -5.448, 2.919], [-4.718, -2.724, 2.919], [-3.145, 0.0, 2.919], [-3.145, -5.448, 2.919], [-1.573, -2.724, 2.919], [0.0, 0.0, 2.919], [-6.292, -5.446, 4.816], [-4.716, -2.727, 4.818], [-3.142, 0.003, 4.814], [-3.147, -5.447, 4.817], [-1.573, -2.728, 4.814], [0.004, 0.003, 4.816], [-1.576, -4.546, 5.398], [-6.292, -1.817, 5.369], [-6.286, -7.259, 5.387], [-4.721, -4.545, 5.4], [-3.142, -1.814, 5.379], [-3.143, -7.26, 5.387], [-3.131, -1.807, 7.339], [-6.299, -1.82, 7.323], [-3.138, -7.252, 7.352], [-6.279, -7.247, 7.353], [-4.733, -4.556, 7.374], [-1.582, -4.553, 7.374], [-4.715, -2.716, 7.963], [-7.852, -8.174, 7.97], [-1.57, -2.73, 7.992], [-4.706, -8.16, 8.006], [-6.307, -5.45, 8.07], [-3.161, -5.452, 8.06], [-4.742, -2.676, 9.827], [-6.211, -0.033, 9.847], [-4.719, -8.129, 9.899], [-1.536, -2.763, 9.895], [-3.132, -5.427, 9.979], [-6.362, -5.47, 10.017], [-3.136, -1.8, 10.37], [-6.291, -1.824, 10.425], [-6.274, -7.291, 10.504], [-4.757, -4.486, 10.454], [-3.088, -7.293, 10.475], [-1.615, -4.522, 10.555], [-2.918, -1.776, 12.24], [-2.537, -7.693, 12.259], [-4.924, -3.989, 12.275], [-0.391, -1.996, 12.745], [-6.34, -8.033, 12.822], [-2.332, -4.155, 12.838], [-4.383, -6.188, 13.207], [-4.292, -2.43, 14.152], [-2.271, -0.456, 14.225], [-6.248, -4.508, 14.256], [-1.844, -6.482, 14.266], [-6.09, -0.762, 15.132], [-1.76, -2.836, 15.168], [-3.663, -4.73, 15.219], [-5.787, -6.955, 15.238], [-3.345, -7.123, 16.418], [-1.35, -5.095, 16.498], [-5.668, -3.035, 16.432], [-3.73, -1.034, 16.427], [-5.132, -5.492, 17.439], [-3.162, -3.46, 17.471], [-1.212, -1.417, 17.415], [-7.116, -7.572, 17.446], [-5.095, -1.712, 18.621], [-4.693, -7.828, 18.597], [-2.746, -5.8, 18.63], [-7.041, -3.716, 18.631], [-0.69, 0.015, 19.712], [-6.585, -6.1, 19.702], [-4.61, -4.057, 19.722], [-2.639, -2.008, 19.721], [-4.065, -6.505, 20.816], [-2.097, -4.461, 20.841], [-6.426, -2.42, 20.848], [-4.464, -0.374, 20.813], [-3.98, -2.728, 21.927], [-2.025, -0.7, 21.932], [-1.631, -6.828, 21.904], [-5.927, -4.758, 21.902], [-5.899, -0.968, 23.096], [-5.485, -7.112, 23.067], [-3.557, -5.069, 23.109], [-1.585, -3.017, 23.124]]}, "structure_relaxed_in_r2scan": {"lattice_angstrom": [[-6.291, 0.0, 0.0], [-1.573, -8.172, 0.0], [-0.553, 1.889, 36.578]], "species": ["Pd", "Pd", "Pd", "Pd", "V", "V", "V", "V", "Pd", "Pd", "N", "Pd", "Ga", "N", "N", "Ga", "N", "Ga", "Ga", "Ga", "Ga", "N", "N", "Ga", "N", "N", "N", "Al", "Al", "Al", "Al", "Al", "Al", "N", "N", "N", "N", "N", "N", "Ga", "Ga", "Ga", "Ga", "Ga", "Ga", "N", "N", "N", "N", "N", "N", "Al", "Al", "Al", "Al", "Al", "Al", "N", "N", "N", "N", "N", "N", "Ga", "Ga", "Ga", "Ga", "Ga", "Ga", "N", "N", "N", "N", "N", "N", "Al", "Al", "Al", "Al", "Al", "Al", "N", "N", "N", "N", "N", "N", "Ga", "Ga", "Ga", "Ga", "Ga", "Ga", "N", "N", "N", "N", "N", "N", "Al", "Al", "Al", "Al", "Al", "Al", "N", "N", "N", "N", "N", "N", "Ga", "Ga", "Ga", "Pd", "Pd", "Pd", "Pd", "Pd", "Pd", "Pd", "Pd", "V", "V", "V", "V", "Pd", "Pd", "Pd", "Pd", "Pd", "Pd", "Pd", "Pd", "V", "V", "V", "V", "Pd", "Pd", "Pd", "Pd", "Pd", "Pd", "Pd", "Pd", "V", "V", "V", "V", "Pd", "Pd", "Pd", "Pd"], "cartesian_positions_angstrom": [[-2.893, -3.241, -12.471], [-0.902, -1.194, -12.493], [-4.815, -5.283, -12.431], [-6.763, -7.361, -12.551], [-4.597, -1.538, -11.302], [-4.406, -7.674, -11.23], [-2.54, -5.565, -11.009], [-6.658, -3.499, -11.063], [-2.343, -1.84, -10.272], [-4.278, -3.897, -10.209], [-3.134, -7.057, -9.92], [-6.135, -6.116, -10.198], [-7.823, -8.028, -10.434], [-5.94, -2.042, -9.972], [-1.486, -4.473, -9.936], [-3.18, -7.248, -7.951], [-0.012, -0.021, -7.355], [-6.253, -1.865, -7.974], [-1.585, -4.53, -7.936], [-3.158, -1.81, -7.982], [-4.731, -4.566, -7.913], [-6.32, -5.437, -7.242], [-1.552, -2.722, -7.296], [-6.28, -7.248, -7.978], [-4.729, -8.16, -7.28], [-3.135, -5.454, -7.268], [-4.703, -2.725, -7.248], [-6.299, -5.447, -5.356], [-4.713, -2.722, -5.365], [-3.149, 0.002, -5.382], [-3.143, -5.448, -5.371], [-1.567, -2.718, -5.388], [-0.001, -0.006, -5.413], [-1.578, -4.531, -4.805], [-6.289, -1.81, -4.816], [-6.299, -7.268, -4.818], [-4.718, -4.542, -4.806], [-3.139, -1.812, -4.812], [-3.141, -7.267, -4.822], [-1.573, -4.54, -2.846], [-6.291, -1.816, -2.846], [-6.291, -7.264, -2.846], [-4.718, -4.54, -2.846], [-3.145, -1.816, -2.846], [-3.145, -7.264, -2.846], [-6.291, -5.448, -2.178], [-4.718, -2.724, -2.178], [-3.145, 0.0, -2.178], [-3.145, -5.448, -2.178], [-1.573, -2.724, -2.178], [0.0, 0.0, -2.178], [-6.291, -5.448, -0.286], [-4.718, -2.724, -0.286], [-3.145, 0.0, -0.286], [-3.145, -5.448, -0.286], [-1.573, -2.724, -0.286], [0.0, 0.0, -0.286], [-1.573, -4.54, 0.286], [-6.291, -1.816, 0.286], [-6.291, -7.264, 0.286], [-4.718, -4.54, 0.286], [-3.145, -1.816, 0.286], [-3.145, -7.264, 0.286], [-1.573, -4.54, 2.252], [-6.291, -1.816, 2.252], [-6.291, -7.264, 2.252], [-4.718, -4.54, 2.252], [-3.145, -1.816, 2.252], [-3.145, -7.264, 2.252], [-6.291, -5.448, 2.919], [-4.718, -2.724, 2.919], [-3.145, 0.0, 2.919], [-3.145, -5.448, 2.919], [-1.573, -2.724, 2.919], [0.0, 0.0, 2.919], [-6.293, -5.449, 4.819], [-4.717, -2.728, 4.82], [-3.143, 0.002, 4.816], [-3.148, -5.448, 4.82], [-1.574, -2.729, 4.817], [0.002, 0.002, 4.818], [-1.576, -4.545, 5.394], [-6.292, -1.817, 5.367], [-6.287, -7.261, 5.385], [-4.722, -4.546, 5.395], [-3.143, -1.813, 5.375], [-3.143, -7.26, 5.385], [-3.131, -1.81, 7.339], [-6.299, -1.822, 7.325], [-3.138, -7.257, 7.354], [-6.28, -7.252, 7.355], [-4.734, -4.558, 7.372], [-1.583, -4.557, 7.372], [-4.713, -2.719, 7.956], [-7.852, -8.179, 7.972], [-1.571, -2.734, 7.987], [-4.706, -8.165, 8.003], [-6.307, -5.454, 8.06], [-3.162, -5.455, 8.05], [-4.744, -2.681, 9.824], [-6.216, -0.043, 9.856], [-4.72, -8.136, 9.903], [-1.539, -2.767, 9.893], [-3.136, -5.43, 9.97], [-6.364, -5.479, 10.008], [-3.136, -1.804, 10.374], [-6.294, -1.834, 10.419], [-6.275, -7.3, 10.501], [-4.762, -4.49, 10.44], [-3.086, -7.292, 10.469], [-1.616, -4.527, 10.535], [-2.922, -1.79, 12.246], [-2.55, -7.634, 12.277], [-4.92, -4.012, 12.268], [-0.39, -1.975, 12.729], [-6.369, -7.984, 12.841], [-2.317, -4.171, 12.825], [-4.387, -6.174, 13.222], [-4.324, -2.417, 14.122], [-2.28, -0.447, 14.209], [-6.27, -4.479, 14.229], [-1.842, -6.477, 14.306], [-6.132, -0.774, 15.127], [-1.805, -2.857, 15.154], [-3.664, -4.699, 15.232], [-5.75, -6.879, 15.281], [-3.349, -7.138, 16.453], [-1.318, -5.066, 16.51], [-5.654, -3.044, 16.427], [-3.745, -1.036, 16.396], [-5.114, -5.489, 17.499], [-3.16, -3.45, 17.486], [-1.224, -1.424, 17.401], [-7.106, -7.555, 17.445], [-5.108, -1.735, 18.611], [-4.723, -7.86, 18.588], [-2.696, -5.77, 18.626], [-7.011, -3.686, 18.653], [-0.692, 0.019, 19.694], [-6.583, -6.091, 19.729], [-4.581, -4.036, 19.753], [-2.624, -2.006, 19.722], [-4.046, -6.484, 20.804], [-2.073, -4.429, 20.881], [-6.431, -2.399, 20.862], [-4.48, -0.364, 20.793], [-3.955, -2.676, 21.957], [-2.065, -0.715, 21.924], [-1.645, -6.824, 21.911], [-5.879, -4.7, 21.933], [-5.917, -0.931, 23.082], [-5.504, -7.08, 23.033], [-3.565, -5.024, 23.128], [-1.58, -2.97, 23.19]]}}, {"contact_face": "(110)", "contact_strains_percent": [3.3, 0.8], "area_angstrom2": 60.0, "formula": "Al28Ga28N58Pd43V20", "electron_barrier_eV": 2.16, "hole_barrier_eV": 2.02, "interface_energy_J_per_m2": 1.7, "rough_electron_barrier_at_the_opposite_face_eV": 2.29, "k_mesh": [4, 4, 1], "largest_force_eV_per_angstrom": 0.071, "relaxation_settled": true, "thickest_mixed_layer_angstrom": 0.0, "contact_atoms": 63, "contact_atoms_over_3.6_angstrom_from_the_semiconductors": 43, "structure_from_the_learned_potential": {"lattice_angstrom": [[6.291, 5.448, 0.0], [-7.864, 2.724, 0.0], [-1.124, -3.042, 36.193]], "species": ["V", "V", "V", "Pd", "Pd", "Pd", "Pd", "Pd", "Pd", "V", "V", "V", "Pd", "Pd", "Pd", "Pd", "Pd", "Pd", "N", "N", "Ga", "Ga", "Ga", "Ga", "Ga", "Ga", "Ga", "N", "N", "N", "N", "N", "N", "N", "Al", "Al", "Al", "Al", "Al", "Al", "Al", "N", "N", "N", "N", "N", "N", "N", "Ga", "Ga", "Ga", "Ga", "Ga", "Ga", "Ga", "N", "N", "N", "N", "N", "N", "N", "Al", "Al", "Al", "Al", "Al", "Al", "Al", "N", "N", "N", "N", "N", "N", "N", "Ga", "Ga", "Ga", "Ga", "Ga", "Ga", "Ga", "N", "N", "N", "N", "N", "N", "N", "Al", "Al", "Al", "Al", "Al", "Al", "Al", "N", "N", "N", "N", "N", "N", "N", "Ga", "Ga", "Ga", "Ga", "Ga", "Ga", "Ga", "N", "N", "N", "N", "N", "N", "N", "Al", "Al", "Al", "Al", "Al", "Al", "Al", "N", "N", "N", "N", "N", "N", "N", "V", "Pd", "V", "Pd", "Pd", "Pd", "Pd", "Pd", "Pd", "Pd", "Pd", "Pd", "Pd", "V", "Pd", "Pd", "V", "V", "V", "V", "V", "Pd", "Pd", "Pd", "Pd", "Pd", "Pd", "V", "V", "V", "Pd", "Pd", "Pd", "Pd", "Pd", "Pd", "V", "V", "V", "Pd", "Pd", "Pd", "Pd", "Pd", "Pd"], "cartesian_positions_angstrom": [[0.395, 2.981, -12.879], [-4.269, 2.053, -12.916], [-2.763, 6.638, -12.755], [-0.166, 5.738, -12.817], [2.512, 4.872, -12.817], [-6.9, 3.064, -12.763], [-2.274, 3.922, -12.781], [-1.737, 1.184, -12.74], [-4.876, 4.876, -12.798], [-5.176, 3.364, -10.768], [3.978, 5.171, -10.723], [-0.886, 4.466, -10.757], [-0.292, 1.568, -10.457], [1.417, 6.123, -10.579], [2.023, 3.43, -10.534], [-2.827, 2.461, -10.419], [-1.27, 7.033, -10.46], [-3.322, 5.264, -10.357], [0.128, 3.586, -9.691], [-6.446, 3.328, -9.644], [-3.145, 3.627, -8.034], [-1.599, 6.361, -7.994], [3.154, 3.589, -8.055], [1.587, 6.383, -8.03], [0.017, 3.638, -7.779], [-6.31, 3.603, -7.755], [-1.562, 0.951, -8.037], [3.158, 5.43, -7.373], [-3.146, 5.431, -7.294], [0.004, 5.494, -7.292], [-1.588, 2.73, -7.266], [-4.687, 2.714, -7.264], [1.609, 2.72, -7.237], [-1.634, 8.161, -7.242], [-4.698, 2.714, -5.369], [-3.144, 5.442, -5.387], [-1.586, 2.722, -5.369], [0.002, 5.471, -5.38], [-0.028, -0.008, -5.358], [1.594, 2.728, -5.347], [3.152, 5.44, -5.426], [-6.293, 3.62, -4.819], [3.159, 3.638, -4.813], [-3.146, 3.636, -4.802], [-1.577, 6.35, -4.807], [-1.59, 0.909, -4.809], [0.001, 3.638, -4.827], [1.586, 6.346, -4.821], [-6.291, 3.632, -2.846], [3.145, 3.632, -2.846], [-3.145, 3.632, -2.846], [-1.573, 6.356, -2.846], [-1.573, 0.908, -2.846], [0.0, 3.632, -2.846], [1.573, 6.356, -2.846], [-4.718, 2.724, -2.178], [-3.145, 5.448, -2.178], [-1.573, 2.724, -2.178], [0.0, 5.448, -2.178], [0.0, 0.0, -2.178], [1.573, 2.724, -2.178], [3.145, 5.448, -2.178], [-4.718, 2.724, -0.286], [-3.145, 5.448, -0.286], [-1.573, 2.724, -0.286], [0.0, 5.448, -0.286], [0.0, 0.0, -0.286], [1.573, 2.724, -0.286], [3.145, 5.448, -0.286], [-6.291, 3.632, 0.286], [3.145, 3.632, 0.286], [-3.145, 3.632, 0.286], [-1.573, 6.356, 0.286], [-1.573, 0.908, 0.286], [0.0, 3.632, 0.286], [1.573, 6.356, 0.286], [-6.291, 3.632, 2.252], [3.145, 3.632, 2.252], [-3.145, 3.632, 2.252], [-1.573, 6.356, 2.252], [-1.573, 0.908, 2.252], [0.0, 3.632, 2.252], [1.573, 6.356, 2.252], [-4.718, 2.724, 2.919], [-3.145, 5.448, 2.919], [-1.573, 2.724, 2.919], [0.0, 5.448, 2.919], [0.0, 0.0, 2.919], [1.573, 2.724, 2.919], [3.145, 5.448, 2.919], [-4.717, 2.719, 4.809], [-3.14, 5.452, 4.808], [-1.572, 2.721, 4.808], [0.001, 5.448, 4.813], [-0.001, 0.003, 4.807], [1.569, 2.726, 4.809], [3.15, 5.451, 4.807], [-6.293, 3.63, 5.38], [3.145, 3.634, 5.376], [-3.142, 3.632, 5.377], [-1.569, 6.365, 5.396], [-1.571, 0.908, 5.414], [-0.009, 3.63, 5.398], [1.578, 6.347, 5.395], [3.144, 3.634, 7.318], [-3.144, 3.633, 7.321], [-6.291, 3.632, 7.325], [-1.554, 6.384, 7.356], [-1.571, 0.91, 7.383], [1.584, 6.326, 7.355], [-0.03, 3.637, 7.361], [-4.713, 2.717, 7.963], [-3.143, 5.457, 7.967], [1.568, 2.726, 7.972], [-0.004, 5.451, 8.028], [3.163, 5.416, 8.059], [-1.609, 2.727, 8.065], [0.019, 0.031, 8.07], [-3.099, 5.502, 9.821], [-4.698, 2.634, 9.819], [1.51, 2.747, 9.833], [0.007, 5.447, 9.948], [3.131, 5.399, 9.96], [-1.609, 2.768, 9.968], [-7.812, 2.741, 9.977], [-0.012, 3.615, 10.408], [1.601, 6.337, 10.411], [-1.583, 6.377, 10.425], [-6.139, 3.678, 10.486], [-3.269, 3.73, 10.49], [3.126, 3.496, 10.512], [-1.579, 0.913, 10.548], [-4.704, 4.492, 11.822], [-2.497, 6.575, 12.472], [-1.562, 0.983, 12.456], [0.307, 2.873, 12.497], [-4.151, 1.678, 12.522], [-6.776, 2.979, 12.516], [-2.312, 3.631, 12.556], [2.66, 4.314, 12.586], [-0.053, 5.576, 12.667], [-3.32, 5.01, 14.622], [-5.214, 3.123, 14.648], [-0.06, 1.315, 14.688], [4.24, 5.008, 14.674], [-1.057, 6.802, 14.636], [-0.644, 4.037, 14.764], [1.56, 5.702, 14.77], [1.951, 3.072, 14.718], [-2.699, 2.259, 14.756], [5.647, 5.332, 16.915], [0.899, 4.371, 16.9], [-3.732, 3.487, 16.803], [3.496, 3.476, 16.851], [-1.167, 2.543, 16.901], [0.385, 7.082, 16.832], [1.523, 1.661, 16.87], [3.1, 6.24, 16.882], [-1.694, 5.379, 16.844], [-1.715, 1.094, 19.05], [-0.153, 5.639, 19.01], [-4.834, 4.736, 19.019], [2.436, 4.717, 19.044], [-2.271, 3.818, 19.04], [-6.987, 2.875, 19.045], [0.433, 2.929, 19.057], [-4.301, 2.06, 19.021], [-2.752, 6.583, 19.052], [-2.863, 2.407, 21.254], [-1.263, 6.929, 21.256], [1.886, 3.32, 21.257], [1.331, 6.006, 21.189], [-3.362, 5.071, 21.245], [-0.237, 1.427, 21.215], [-0.687, 4.227, 21.201], [-5.39, 3.328, 21.191], [4.014, 5.124, 21.235]]}, "structure_relaxed_in_r2scan": {"lattice_angstrom": [[6.291, 5.448, 0.0], [-7.864, 2.724, 0.0], [-0.953, -3.174, 36.149]], "species": ["V", "V", "V", "Pd", "Pd", "Pd", "Pd", "Pd", "Pd", "V", "V", "V", "Pd", "Pd", "Pd", "Pd", "Pd", "Pd", "N", "N", "Ga", "Ga", "Ga", "Ga", "Ga", "Ga", "Ga", "N", "N", "N", "N", "N", "N", "N", "Al", "Al", "Al", "Al", "Al", "Al", "Al", "N", "N", "N", "N", "N", "N", "N", "Ga", "Ga", "Ga", "Ga", "Ga", "Ga", "Ga", "N", "N", "N", "N", "N", "N", "N", "Al", "Al", "Al", "Al", "Al", "Al", "Al", "N", "N", "N", "N", "N", "N", "N", "Ga", "Ga", "Ga", "Ga", "Ga", "Ga", "Ga", "N", "N", "N", "N", "N", "N", "N", "Al", "Al", "Al", "Al", "Al", "Al", "Al", "N", "N", "N", "N", "N", "N", "N", "Ga", "Ga", "Ga", "Ga", "Ga", "Ga", "Ga", "N", "N", "N", "N", "N", "N", "N", "Al", "Al", "Al", "Al", "Al", "Al", "Al", "N", "N", "N", "N", "N", "N", "N", "V", "Pd", "V", "Pd", "Pd", "Pd", "Pd", "Pd", "Pd", "Pd", "Pd", "Pd", "Pd", "V", "Pd", "Pd", "V", "V", "V", "V", "V", "Pd", "Pd", "Pd", "Pd", "Pd", "Pd", "V", "V", "V", "Pd", "Pd", "Pd", "Pd", "Pd", "Pd", "V", "V", "V", "Pd", "Pd", "Pd", "Pd", "Pd", "Pd"], "cartesian_positions_angstrom": [[0.361, 3.015, -12.893], [-4.334, 2.125, -12.892], [-2.844, 6.738, -12.676], [-0.223, 5.805, -12.793], [2.429, 4.947, -12.817], [-6.95, 3.12, -12.753], [-2.311, 4.003, -12.774], [-1.796, 1.269, -12.723], [-4.921, 4.946, -12.787], [-5.194, 3.439, -10.775], [3.927, 5.222, -10.714], [-0.898, 4.514, -10.761], [-0.309, 1.559, -10.446], [1.402, 6.182, -10.564], [1.97, 3.482, -10.55], [-2.845, 2.543, -10.432], [-1.265, 7.054, -10.441], [-3.344, 5.309, -10.373], [0.096, 3.567, -9.707], [-6.468, 3.301, -9.644], [-3.147, 3.615, -8.064], [-1.601, 6.358, -7.997], [3.153, 3.584, -8.089], [1.598, 6.377, -8.028], [0.013, 3.628, -7.789], [-6.303, 3.592, -7.756], [-1.541, 0.932, -8.062], [3.169, 5.424, -7.373], [-3.147, 5.42, -7.296], [0.01, 5.482, -7.292], [-1.587, 2.717, -7.269], [-4.684, 2.706, -7.252], [1.607, 2.712, -7.241], [-1.62, 8.15, -7.223], [-4.694, 2.708, -5.371], [-3.143, 5.435, -5.4], [-1.584, 2.714, -5.38], [0.006, 5.465, -5.388], [-0.023, -0.013, -5.356], [1.596, 2.724, -5.358], [3.159, 5.435, -5.436], [-6.287, 3.619, -4.804], [3.162, 3.634, -4.808], [-3.141, 3.631, -4.794], [-1.573, 6.343, -4.799], [-1.585, 0.904, -4.8], [0.003, 3.633, -4.817], [1.591, 6.341, -4.813], [-6.291, 3.632, -2.846], [3.145, 3.632, -2.846], [-3.145, 3.632, -2.846], [-1.573, 6.356, -2.846], [-1.573, 0.908, -2.846], [0.0, 3.632, -2.846], [1.573, 6.356, -2.846], [-4.718, 2.724, -2.178], [-3.145, 5.448, -2.178], [-1.573, 2.724, -2.178], [0.0, 5.448, -2.178], [0.0, 0.0, -2.178], [1.573, 2.724, -2.178], [3.145, 5.448, -2.178], [-4.718, 2.724, -0.286], [-3.145, 5.448, -0.286], [-1.573, 2.724, -0.286], [0.0, 5.448, -0.286], [0.0, 0.0, -0.286], [1.573, 2.724, -0.286], [3.145, 5.448, -0.286], [-6.291, 3.632, 0.286], [3.145, 3.632, 0.286], [-3.145, 3.632, 0.286], [-1.573, 6.356, 0.286], [-1.573, 0.908, 0.286], [0.0, 3.632, 0.286], [1.573, 6.356, 0.286], [-6.291, 3.632, 2.252], [3.145, 3.632, 2.252], [-3.145, 3.632, 2.252], [-1.573, 6.356, 2.252], [-1.573, 0.908, 2.252], [0.0, 3.632, 2.252], [1.573, 6.356, 2.252], [-4.718, 2.724, 2.919], [-3.145, 5.448, 2.919], [-1.573, 2.724, 2.919], [0.0, 5.448, 2.919], [0.0, 0.0, 2.919], [1.573, 2.724, 2.919], [3.145, 5.448, 2.919], [-4.72, 2.722, 4.814], [-3.144, 5.454, 4.812], [-1.575, 2.724, 4.813], [-0.002, 5.451, 4.818], [-0.004, 0.004, 4.811], [1.566, 2.728, 4.814], [3.146, 5.451, 4.812], [-6.296, 3.633, 5.377], [3.143, 3.636, 5.376], [-3.146, 3.636, 5.375], [-1.572, 6.368, 5.393], [-1.574, 0.91, 5.404], [-0.01, 3.634, 5.393], [1.576, 6.352, 5.391], [3.143, 3.638, 7.331], [-3.149, 3.641, 7.33], [-6.297, 3.637, 7.332], [-1.566, 6.384, 7.362], [-1.577, 0.913, 7.378], [1.58, 6.34, 7.361], [-0.028, 3.638, 7.363], [-4.721, 2.728, 7.965], [-3.147, 5.46, 7.977], [1.567, 2.728, 7.971], [-0.008, 5.455, 8.012], [3.157, 5.43, 8.043], [-1.607, 2.728, 8.041], [0.008, 0.03, 8.058], [-3.13, 5.491, 9.858], [-4.703, 2.668, 9.84], [1.522, 2.755, 9.849], [-0.004, 5.453, 9.931], [3.117, 5.405, 9.958], [-1.623, 2.781, 9.953], [-7.823, 2.748, 9.972], [-0.022, 3.62, 10.389], [1.587, 6.356, 10.402], [-1.59, 6.38, 10.434], [-6.174, 3.68, 10.49], [-3.245, 3.713, 10.466], [3.116, 3.543, 10.486], [-1.594, 0.927, 10.54], [-4.783, 4.462, 11.966], [-2.562, 6.614, 12.452], [-1.57, 1.018, 12.444], [0.216, 2.894, 12.462], [-4.182, 1.621, 12.491], [-6.818, 2.968, 12.509], [-2.409, 3.668, 12.542], [2.594, 4.263, 12.587], [-0.124, 5.61, 12.63], [-3.341, 5.035, 14.626], [-5.215, 3.12, 14.594], [-0.067, 1.326, 14.679], [4.195, 5.037, 14.639], [-1.132, 6.818, 14.636], [-0.698, 4.045, 14.718], [1.511, 5.708, 14.738], [1.925, 3.085, 14.724], [-2.727, 2.288, 14.736], [5.644, 5.306, 16.896], [0.895, 4.363, 16.865], [-3.713, 3.482, 16.768], [3.508, 3.485, 16.834], [-1.143, 2.527, 16.882], [0.388, 7.076, 16.804], [1.547, 1.642, 16.84], [3.1, 6.237, 16.839], [-1.687, 5.348, 16.818], [-1.668, 1.07, 19.001], [-0.11, 5.635, 18.975], [-4.788, 4.724, 19.016], [2.478, 4.703, 19.012], [-2.228, 3.799, 19.022], [-6.95, 2.854, 19.024], [0.476, 2.896, 19.017], [-4.281, 2.045, 18.981], [-2.722, 6.547, 19.023], [-2.781, 2.374, 21.207], [-1.186, 6.893, 21.263], [1.967, 3.288, 21.22], [1.429, 5.963, 21.167], [-3.268, 5.036, 21.239], [-0.164, 1.39, 21.19], [-0.608, 4.186, 21.164], [-5.312, 3.286, 21.165], [4.082, 5.079, 21.198]]}}], "notes_on_the_results": {"notes": ["in cell 1 one or more of the contact's atoms have at least four N neighbours, as in their nitride, which the mixed layer's thickness can miss; the barrier is that of this reacted interface", "in cells 1 and 2 the two interfaces together hold much more N than the semiconductor's formula gives, as the search could add and remove atoms; a real contact with less N to draw on could have another barrier", "in 1 of its 4 cells the two crystals have mixed, so the interface isn't abrupt: the barrier there is that of the mixed layer found, and not of the contact's own crystal and face, and the interface energy includes the heat of that reaction, as far as this thin cell and short search let it go", "the search could add or remove atoms at the chemical potentials given, as if from a reservoir, and the interface energy includes what that gained; had the two crystals been their only source, with pure elements left over or the alloy's proportions shifted, the same cells would give 1.84 J/m², or less if those elements reacted in turn"]}, "run_times": ["structure search with the learned potential PET-MAD, 8 runs (132 to 179 atoms): 731 to 1,180 s each on 16 vCPUs (AMD EPYC).", "r²SCAN relaxation in our DFT code, 4 runs (154 to 179 atoms): 416 to 860 s each on 16 vCPUs (AMD EPYC, Intel Xeon).", "r²SCAN single point in our DFT code (154 atoms): 828 s on 16 vCPUs (AMD EPYC).", "r²SCAN single point in our DFT code, 3 runs (154 to 179 atoms): 172 to 536 s each on 16 vCPUs (AMD EPYC, Intel Xeon)."]}